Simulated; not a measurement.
{"formula": "NaLi3SiO4", "space_group": "I4_1/a", "property": "point defect", "of": {"defect": "Li vacancy", "site": ["Li", "16f", 0.0003, 0.385, 0.3212]}, "method": {"name": "HSE06 supercell at one k-point, with the atoms held where r²SCAN left them after a search in PBEsol, and corrected for its size", "program": "VASP 6.6.1, with our DFT code for the band gap and the permittivities, and pydefect 0.10.1 for the correction", "known_error": "This sort of defect wasn't checked systematically, but donors' levels deeper than 0.1 eV were 0.3 eV from measured ones on average, and anion vacancies' 0.5 eV; it binds localised holes less deeply than our study in r²SCAN, by up to 2 eV in the widest gaps."}, "notes": ["Charges from +1 to −1 were calculated, in a supercell of 72 atoms whose images lie 9.9 Å apart. There, at one mean-value k-point, away from Γ, VASP relaxed twelve defect structures with PBEsol, and then, with r²SCAN, the best at each charge that the defect held. A relaxation stops, often at its first step in the second functional, once it is predicted to gain under 4 meV more in the first or 8 meV in the second, and that gain is counted. One that runs out of steps may have up to 50 meV left. The size correction (after Kumagai and Oba) uses a static permittivity of 7.4 to 8.1 by axis. Of three sites it is on the one that is lowest at a charge of −1, by 0.01 and 0.20 eV in PBEsol. Its other charges were started only there, and on another site its levels may differ.", "The remaining notes are on the crystal's structure and ground state.", "The gap in r²SCAN is typically 20 to 30% too narrow, by our tests."], "caution": "Some of these results are doubtful; see the notes after them.", "values": {"host_band_gap_eV": 6.47, "stable_charges": [0, -1], "further_charges_may_be_stable": true, "transition_levels": [{"charges": "0/-1", "above_valence_band_eV": 0.84, "below_conduction_band_eV": 5.64}]}, "structure": {"origin_choice": 2, "cell": {"a": 10.731, "c": 12.571}, "sites": [["Na", "16f", 0.2214, 0.0136, 0.4046], ["Li", "16f", 0.0003, 0.385, 0.3212], ["Li", "16f", 0.0201, 0.092, 0.056], ["Li", "16f", 0.03, 0.0895, 0.5632], ["Si", "16f", 0.0383, 0.0691, 0.8054], ["O", "16f", 0.0397, 0.3982, 0.9138], ["O", "16f", 0.0519, 0.4234, 0.7009], ["O", "16f", 0.0829, 0.4235, 0.1834], ["O", "16f", 0.0951, 0.4138, 0.453]], "relaxed_in": "r²SCAN", "starting_structure": "a measured one from the Crystallography Open Database"}, "ground_state": {"method": "r²SCAN", "program": "our DFT code", "energy_above_hull_meV_per_atom": 0, "magnetic_order": "none"}, "notes_on_the_results": {"notes": ["VASP then ran HSE06 on two of the defect's structures and on the perfect cell, with the atoms held. Those are the states that were stable in r²SCAN or might become so, and the hybrid hasn't tested any other charge. The valence-band top is the perfect cell's highest level, moved by r²SCAN's step from its k-point to the true top, and the gap of 6.5 eV is HSE06's by our DFT code.", "As the Fermi level rises through the gap, the defect's charge goes from 0 to −1. (0/−1) lies 0.84 eV above the valence-band top and 5.64 eV below the conduction-band bottom. No positive state was found to be stable in the gap (but no starting structure put a second hole into the first one's distortion).", "Counting from the valence-band top, the study from r²SCAN's energies, in the same gap, has (0/−1) at 1.93 eV. That study's energy at a charge of 0 isn't plain r²SCAN's, whose self-interaction tends to spread a carrier. The trapped hole's energy is taken from its orbital, as calculated in the same structure without that carrier.", "At a charge of −1, its 4 nearest O (at first 1.90 to 2.15 Å away) move about 0.15 Å outwards. At a charge of 0, with one unpaired electron and 67% of the atoms' spin on one O, its 4 nearest O (at first 1.90 to 2.15 Å away) move about 0.1 Å outwards.", "With self-interaction taken out, the study in r²SCAN traps a hole 1.93 eV from the valence-band top, at a charge of 0. Methods can differ by half an eV or more on such a carrier, even on one structure.", "The study in r²SCAN has these doubts, which the hybrid hasn't tested. With the Fermi level at the valence-band top, Si on Li's site and a distant vacancy of Si together cost 1.8 eV less, so there this vacancy may turn into such a pair. With the Fermi level at the valence-band top, Na on Li's site and a distant vacancy of Na together cost 0.7 eV less, so there this vacancy may turn into such a pair.", "HSE06 often makes so wide a gap too narrow, by a few tenths of an eV or, in the widest, by over 2 eV, so levels may lie further from one edge or both than is given, and one just inside the true gap may be missed."]}, "run_times": {"this_property": ["Our DFT code, r²SCAN single point (72 atoms, 16 k-points): 7 s on 16 vCPUs (AMD EPYC).", "Our DFT code, HSE06 single point with band energies (72 atoms, 2×2×2 k-mesh, bands at 2 k-points): 4.9 min on 16 vCPUs (AMD EPYC).", "Our DFT code, r²SCAN single point with band energies (72 atoms, 3×3×3 k-mesh, bands at 4 k-points): 11 s on 16 vCPUs (AMD EPYC).", "Our DFT code, r²SCAN DFPT Γ-point phonons, permittivity and Born charges with their ground state (72 atoms, 16 k-points, further k-points of its own for the field's response): 4.5 min on 16 vCPUs (AMD EPYC).", "pydefect, finite-size charge corrections, 22 runs: 2 to 4 s each on 4 vCPUs (AMD EPYC), summing to 59 s.", "Its runs, timed or not, include those on the perfect crystal, and the semilocal search for the defect's structures."]}}